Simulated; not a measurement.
{"formula": "Li6H5F", "space_group": "C2/m", "property": "orbital make-up of the electronic states", "method": {"name": "r²SCAN, with Löwdin's projections of the states", "program": "our DFT code", "known_error": "In our tests on 61 crystals, our DFT code and VASP agreed within 0.05 eV on a centre and 1 point on a share nine times in ten, but another choice of orbitals often changes a share by 10 to 60% of itself, and typically moves a centre by 0.1 eV, or by 0.3 for an early metal's d and 0.7 for a metal's p."}, "notes": ["Our DFT code projects the states on free atoms' orbitals, made orthogonal by Löwdin's method, and our own script averages over energy, so counts and shares are approximate.", "A shell's centre is the mean energy of the middle 80% of its filled states, over all its element's atoms, and its marks are the means around their 10% and 90% points. Its count includes its share of the bonds, so a formally empty shell has one too.", "What a shell has below the lowest energy that is counted, as in the 2s bands of N, O and F, is left out, so its count can be short.", "Energies are from the valence-band top, and states are counted down to −12 eV. A shell may have gaps between its marks, so its centre is a mean and needn't be a level. Weight in a distant band can pull a mark far out, and the centre too.", "The shares of the highest filled and the lowest empty state are means over any states that are degenerate with them. Those within 0.3 eV can differ, since a flatter band nearby can outweigh that state.", "The remaining notes are on the crystal's structure and ground state.", "The gap in r²SCAN is typically 20 to 30% too narrow, by our tests."], "caution": "Some of these results are doubtful; see the notes after them.", "values": {"filled_shells": {"H 1s": {"electrons_per_atom": 1.6, "centre_eV": -1.78, "lower_mark_eV": -3.7, "upper_mark_eV": -0.5}, "F 2p": {"electrons_per_atom": 5.8, "centre_eV": -5.36, "lower_mark_eV": -5.6, "upper_mark_eV": -4.2}}, "shares_within_0.3_eV_of_the_valence_band_top_percent": {"H 1s": 95, "the rest": 5}, "shares_within_0.3_eV_of_the_conduction_band_bottom_percent": {"H 1s": 1, "the rest": 99}, "shares_of_the_highest_filled_state_percent": {"H 1s": 97, "the rest": 3}, "shares_of_the_lowest_empty_state_percent": {"the rest": 100}}, "structure": {"cell": {"a": 4.913, "b": 8.507, "c": 4.913, "beta": 109.49}, "sites": [["Li", "4i", 0.2521, 0, 0.7471], ["Li", "8j", 0.2483, 0.3348, 0.7496], ["H", "2a", 0, 0, 0], ["H", "4g", 0, 0.3327, 0], ["H", "4h", 0, 0.1666, 0.5], ["F", "2d", 0, 0.5, 0.5]], "relaxed_in": "r²SCAN", "starting_structure": "a calculated one from the Alexandria database"}, "ground_state": {"method": "r²SCAN", "program": "our DFT code", "energy_above_hull_meV_per_atom": 11, "magnetic_order": "none"}, "notes_on_the_results": {"notes": ["The rest of the states lies in shells that aren't named, such as most elements' outer s, or in no orbital, as between the atoms. At the conduction-band bottom it is so large that the named shells are a poor description. Most metals' empty p shells aren't projected on, so their neighbours' counts and shares take in part of that weight."]}, "run_times": {"this_property": ["Our DFT code, r²SCAN single point with density of states (12 atoms, 6×6×6 k-mesh, 2,352-point k-mesh for the density of states): 17 s on 16 vCPUs (Intel Xeon)."]}}